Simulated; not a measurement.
{"formula": "Ba2Cu2Al3", "space_group": "C2/m", "property": "optical response and colour of a metal", "method": {"name": "r²SCAN", "program": "dft", "known_error": "In our tests on 21 metals, its reflectance near 633 nm missed the measured one by 4 percentage points in the median, but by 19 to 28 in copper, TiN and AuAl₂, and in an earlier test by 38 in VN."}, "notes": ["The spectrum is that of independent particles, without local fields or spin–orbit coupling. The free electrons' damping isn't calculated, but taken as 0.1 eV. The transitions between bands are smeared by 0.1 eV, and their lifetimes, which would smooth peaks and dips, are left out.", "A reflectance is a flat surface's at normal incidence, and the colour is that of its mirror reflection in daylight. They and ε are means over polarisations. The film is free-standing and has that mean ε, and the sunlight is AM1.5G. The sphere is far smaller than the wavelength, and a value for a range is a mean over photon energy. The dip is the lowest clear local minimum from 390 to 750 nm, and its place is only rough.", "r²SCAN puts the filled d bands of Cu too high, so any transitions from them begin too low, in a true metal by some tenths of an eV.", "The lowest plasmon is taken as the first energy at which ε₁ rises through zero with an ε₂ under 2, or under 5 if that zero is sharp. The strongest peak of energy loss can lie far higher. Over 8 eV ε₁ often grazes zero, so the plasmon can be many eV wide, and another zero could have counted. Its energy hasn't been tested against measurement."], "values": {"unscreened_plasma_energy_of_free_electrons_eV": 3.82, "least_unscreened_plasma_energy_over_polarisations_eV": 3.46, "polarisation_of_plasmon_and_onset": "in the direction in which the crystal conducts best", "lowest_plasmon_eV": 10.54, "interband_onset_eV": null, "reflectance_percent": {"450 nm": 53, "550 nm": 52, "633 nm": 51, "650 nm": 51}, "permittivity_at_633_nm": {"ε1": 0.12, "ε2": 18}, "dip_in_reflectance": {"wavelength_nm": 420, "reflectance_percent": 50}, "interband_ε2": {"0.5 eV": 56, "0.75 eV": 31, "1 eV": 26, "1.25 eV": 22, "1.5 eV": 20, "2 eV": 18, "3 eV": 12, "5 eV": 5.3}, "colour_CIELAB": {"L*": 77, "a*": 0, "b*": 0, "C*": 0}, "sunlight_absorbed_by_an_opaque_piece_percent": 43, "daylight_through_a_10_nm_film_percent": 25, "width_of_hyperbolic_range_eV": 0.0, "absorption_of_a_small_sphere_in_water_um2_per_um3": {"400 to 700 nm": 18, "700 to 1350 nm": 6.8}, "mean_interband_ε2_from_800_to_2500_nm": 28}, "structure": {"cell": {"a": 12.31, "b": 4.223, "c": 7.857, "beta": 126.64}, "sites": [["Ba", "4i", 0.3662, 0, 0.2365], ["Cu", "4i", 0.3811, 0, 0.7981], ["Al", "2a", 0, 0, 0], ["Al", "4i", 0.1617, 0, 0.4287]], "relaxed_in": "r²SCAN", "starting_structure": "a calculated one from the Alexandria database"}, "ground_state": {"method": "r²SCAN", "program": "dft", "energy_above_hull_meV_per_atom": 52, "magnetic_order": "none"}, "notes_on_the_results": {"notes": ["The free electrons' plasma energy is 3.82 eV (4.3 along b, 3.6 at 16° from c and 3.5 at 21° from a). The plasmon is given for light polarised in the direction in which the crystal conducts best. With the transitions between bands, the lowest plasmon lies at 10.54 eV, where that polarisation's ε₁ rises through zero and ε₂, with the free electrons' part, is 0.59.", "For light polarised in the direction in which the crystal conducts best, the ε₂ of the transitions between bands is already over 1 at 0.3 eV, the lowest energy that is looked at, so no onset is given. A clear window, in which it stays under 1 just above the plasmon, is looked for only where the plasmon lies under 5 eV.", "At 633 nm, by axis, ε is −1.7 + 17i along b, 0.70 + 15i at 15° from a and 1.4 + 23i at 21° from c. Depending on the polarisation, the reflectance runs from 44 to 57%, a contrast of 12 points by the unrounded values.", "The absorption of a small sphere of it in water has no strong, clear peak between 0.5 and 5 eV, but rises to 108 μm² per μm³ by 5 eV. The sphere's plasmon needs ε₁ near −3.5 and a small ε₂.", "From 1.28 eV to 2.45 eV, ε₁ is negative for one polarisation and positive for another, and that is the widest of several such stretches. But to count as hyperbolic it has to be larger in size than ε₂ in both, and no such range is 0.05 eV wide. Within that stretch it comes nearest at 1.62 eV, where ε is −5.9 + 19i along b and 3.2 + 23i nearly perpendicular to the ab plane."]}, "run_times": {"this_property": ["r²SCAN single point with independent-particle optics (7 atoms, 360 k-points, 92 bands, k·p interpolation between the k-points): 90 s on 4 vCPUs (AMD EPYC)."]}}